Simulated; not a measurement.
{"formula": "Yb2C3", "space_group": "I-43d", "property": "plasma frequency and Fermi velocity", "method": {"name": "r²SCAN", "program": "The DFT code and BoltzTraP2 26.3.1", "known_error": "In our tests on 28 metals, its plasma frequencies missed the measured ones by 13% in the median and were mostly too high, most of all in the magnets Fe and FeSn, at 1.7 and 2.6 times the measured."}, "notes": ["BoltzTraP2 interpolated the bands from 84 irreducible k-points. The sums over the Fermi surface are at 300 K, without spin–orbit coupling. The plasma frequency is Drude's, unscreened. All electrons are taken to have one mean free path λ, which isn't calculated. Correlations that make electrons heavier are left out.", "The remaining notes are on the crystal's structure and ground state.", "A real form can lie above another if it is made at high pressure or temperature. DFT can also misrank two forms, as r²SCAN puts rutile above anatase, and hcp Co above bcc.", "r²SCAN binds trivalent Yb too weakly, by about 0.6 eV for each Yb atom beyond its usual error, and divalent YbCl₂ by 0.4, in our tests against measurement. It also puts Yb's filled 4f levels too high, which narrows the gap of a compound of divalent Yb or closes it."], "caution": "The crystal's structure or ground state is in some doubt; see the notes after the results.", "values": {"plasma_frequency_eV": 1.44, "rms_fermi_velocity_1e5_m_per_s": 1.51, "resistivity_times_mean_free_path_1e-16_ohm_m2": 37.6}, "structure": {"cell": {"a": 8.154}, "sites": [["Yb", "16c", 0.0535, 0.0535, 0.0535], ["C", "24d", 0.2945, 0, 0.25]], "relaxed_in": "r²SCAN", "starting_structure": "a calculated one from the Materials Project"}, "ground_state": {"method": "r²SCAN", "program": "dft", "energy_above_hull_meV_per_atom": 25, "magnetic_order": "none"}, "notes_on_the_results": {"notes": ["On their own k-mesh, these sums have 0.47 states per eV and atom at the Fermi level.", "The remaining notes are on the crystal's structure and ground state.", "The crystal lies 25 meV per atom above another structure of this formula, one built by analogy in space group P2_1/c.", "Spin–orbit coupling takes the ground state's density of states at the Fermi level from 0.52 to 0.76 per eV per atom. So large a change may come from a sharp peak, and is then unreliable."]}, "run_times": {"this_property": ["r²SCAN single point with band energies (20 atoms, 6×6×6 k-mesh, bands at 20 k-points): 26 s on 4 vCPUs (AMD EPYC).", "r²SCAN single point with band energies, 4 runs (20 atoms, 6×6×6 k-mesh): from 13 s (bands at 47 k-points) to 67 s (bands at 320 k-points) on 16 vCPUs (AMD EPYC), summing to 2.7 min.", "BoltzTraP2, band interpolation and Boltzmann transport, 3 runs (20 atoms, 20 bands): from 6 s (47 irreducible k-points) to 7 s (20 irreducible k-points) on 4 vCPUs (Intel Xeon), summing to 19 s.", "Together these used 46 vCPU-minutes."]}}